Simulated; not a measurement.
{"formula": "Pt2ZrO6", "space_group": "P-31m", "property": "relaxed structure and formation energy", "method": {"name": "r²SCAN", "program": "our DFT code", "known_error": "On oxides and halides in our tests, it missed measured formation enthalpies by 0.07 eV per atom and volumes by 1% on average. Its competing phases and elements may have used one too. Put on one zero, their energies agreed within 0.13 meV per atom in nine of ten, but about one magnetic run in fifty ended in another state."}, "notes": ["A learned potential took the relaxation's first steps, and DFT finished it. No distortion of lower symmetry was looked for, except any that an order of spins or orbitals brings, so the crystal may be unstable against one.", "The values with spin–orbit coupling rest on a further run, with no atom moved. All the others leave it out. In our tests on six compounds, our DFT code and VASP differed by 0.01 eV per atom on average in the coupling's effect on the formation energy.", "The hull is built from a list of measured and predicted phases of these elements, in the same method. Most of those were relaxed by a learned potential and then loosely by DFT, which in a few left the potential's cell as it was.", "In our tests the cohesive energies of 22 transition metals missed by 0.4 eV per atom on average, and a compound carries its elements' errors in proportion.", "The formation energy is relative to fcc Pt, ω-Zr (lower in r²SCAN than its usual form) and O₂ molecules.", "Our list of phases has no other structure of this formula, so none was compared.", "In our tests on compounds of Rh, Ir, Pd, Pt or Au with oxygen or a halogen, the gap in r²SCAN was typically 30 to 50% narrower than HSE06's, which may itself be too wide.", "With spin–orbit coupling a gap in r²SCAN is usually too narrow, so it needn't be nearer the real one than the gap without."], "values": {"formation_energy_eV_per_atom": -1.596, "energy_above_hull_meV_per_atom": 68, "cohesive_energy_eV_per_atom": 5.38, "band_gap_eV": 1.91, "gap_is_direct": false, "least_direct_gap_eV": 1.97, "density_g_per_cm3": 9.26, "volume_Å3_per_atom": 11.51, "magnetic_order": "none", "formation_energy_with_spin_orbit_eV_per_atom": -1.618, "band_gap_with_spin_orbit_eV": 1.74, "least_direct_gap_with_spin_orbit_eV": 1.74, "dimensions_of_bonding": 3, "is_polar": false, "nearest_neighbours_Å": {"Pt–O": 2.01, "Zr–O": 2.12}, "neighbours": {"Pt": "6 O at 2.01 Å [PtO₆ octahedron, angles 83 to 95°]", "Zr": "6 O at 2.12 Å [ZrO₆ octahedron]", "O": "2 Pt at 2.01 Å and 1 Zr at 2.12 Å"}, "shortest_distances_of_other_pairs_Å": {"Pt–Pt": 3.0, "Pt–Zr": 3.73}, "lowest_mixture_of_other_formulas": [{"formula": "PtO2", "space_group": "Pnnm", "share_of_atoms": 0.667, "formation_energy_eV_per_atom": -0.625, "structure_is_from": "the Materials Project"}, {"formula": "ZrO2", "space_group": "P2_1/c", "share_of_atoms": 0.333, "formation_energy_eV_per_atom": -3.742, "structure_is_from": "the Materials Project"}], "energy_above_that_mixture_meV_per_atom": 68}, "structure": {"cell": {"a": 5.198, "c": 4.426}, "sites": [["Pt", "2c", "1/3", "2/3", 0], ["Zr", "1b", 0, 0, 0.5], ["O", "6k", 0.3406, 0, 0.2365]], "relaxed_in": "r²SCAN", "before_relaxation": {"source": "a calculated one from the Alexandria database", "space_group": "P-31m", "cell": {"a": 5.263, "c": 4.479}, "sites": [["Pt", "2c", "1/3", "2/3", 0], ["Zr", "1b", 0, 0, 0.5], ["O", "6k", 0.3407, 0, 0.2368]]}}, "notes_on_the_results": {"notes": ["Through its 6 O, Pt shares edges with 3 Pt, and corners with 6 Zr. Through its 6 O, Zr shares corners with 12 Pt.", "No moments survive from a start with parallel spins.", "The band gap is indirect, from a point near k = (0.46, −0.21, 0.37) to Γ. The least direct gap lies at Γ. Here k is in the reciprocal axes of the conventional cell."]}, "run_times": {"relaxation_and_ground_state": ["The learned potential PET-MAD, first guess at the structure, which DFT may not use (9 atoms): 11 s on 4 vCPUs (AMD EPYC).", "Our DFT code, r²SCAN single point, 3 runs (9 atoms): from 5 s (80 k-points) to 8 s (96 k-points, spin-polarised) on 4 vCPUs, summing to 20 s.", "Our DFT code, r²SCAN relaxation (9 atoms, 96 k-points, 6 steps): 10 s on 4 vCPUs (AMD EPYC).", "Our DFT code, r²SCAN single point with band energies, 2 runs (9 atoms, 96 k-points): 7 s (bands at 15 k-points) and 8 s (bands at 81 k-points) on 4 vCPUs.", "Our DFT code, r²SCAN+SOC single point with band energies (9 atoms, 80 k-points, bands at 10 k-points): 12 s on 4 vCPUs (AMD EPYC).", "Our DFT code, r²SCAN+SOC single point with band energies (9 atoms, 80 k-points, with a search for the band edges over many further k-points): 7 s on 16 vCPUs (AMD EPYC).", "Together these used 6.4 vCPU-minutes."]}}